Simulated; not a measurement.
{"formula": "Ti4Ru5Zn", "space_group": "P4/mmm", "property": "Mössbauer parameters", "of": {"nucleus": "99Ru"}, "method": {"name": "r²SCAN", "program": "dft", "known_error": "In our tests its isomer shifts missed 11 measured ones by 0.06 mm/s on average, of a range of 1.9."}, "notes": ["The parameters are for atoms at rest. Velocities are for the γ ray of 89.4 keV. The coupling is eQVzz, for the excited level's tabulated quadrupole moment Q of +231 mb (Stone, IAEA, INDC(NDS)-0833, 2021). A site's number counts its element's sites in the structure's order.", "The isomer shift is against Ru metal, from the density at the nucleus by a straight line that is fitted to the measured shifts of 11 sites. Four of those are complex ions, which we calculated in salts of our own choice. We haven't compared this nucleus's calculated couplings with measured ones."], "caution": "Some of these results are doubtful; see the notes after them.", "structure": {"cell": {"a": 3.066, "c": 15.115}, "sites": [["Ti", "2g", 0, 0, 0.1028], ["Ti", "2g", 0, 0, 0.308], ["Ru", "1c", 0.5, 0.5, 0], ["Ru", "2h", 0.5, 0.5, 0.2004], ["Ru", "2h", 0.5, 0.5, 0.3996], ["Zn", "1b", 0, 0, 0.5]], "relaxed_in": "r²SCAN", "starting_structure": "a calculated one from the Alexandria database"}, "values": {"sites": {"Ru1": {"isomer_shift_mm_per_s": 0.02, "quadrupole_coupling_mm_per_s": null}, "Ru2": {"isomer_shift_mm_per_s": 0.02, "quadrupole_coupling_mm_per_s": 0.04}, "Ru3": {"isomer_shift_mm_per_s": -0.24, "quadrupole_coupling_mm_per_s": -0.15, "Vzz_1e21_V_per_m2": -1.88, "asymmetry": 0, "Vzz_axis": "along c"}}, "mean_isomer_shift_mm_per_s": -0.08}, "ground_state": {"method": "r²SCAN", "program": "dft", "energy_above_hull_meV_per_atom": 2, "magnetic_order": "none"}, "notes_on_the_results": {"notes": ["At Ru1 the calculation gives a quadrupole coupling eQVzz of 0.00 mm/s, from Vzz = −0.006 along c and η = 0 (a coarser mesh of k-points changes it by 0.02 mm/s), with Vzz in 10²¹ V/m². The mesh changes the quadrupole coupling by more than its size, so it isn't given as a value.", "At Ru2, a coarser mesh of k-points changes the quadrupole coupling by 0.02 mm/s.", "So its gradient, in 10²¹ V/m², isn't given as a value: Vzz = +0.58 along c and η = 0.", "At Ru3, a coarser mesh of k-points changes the quadrupole coupling by 0.01 mm/s.", "By Löwdin's projections, Ru1's d orbitals hold 7.44 electrons, and dxy + dx²−y² − (dxz + dyz)/2 − dz² is 0.00, with z along the axis of Vzz; Ru2's d orbitals hold 7.44 electrons, and dxy + dx²−y² − (dxz + dyz)/2 − dz² is +0.01, with z along the axis of Vzz; Ru3's d orbitals hold 7.61 electrons, and dxy + dx²−y² − (dxz + dyz)/2 − dz² is −0.04, with z along the axis of Vzz. These counts move charge from anions to cations, so they compare only between sites with like neighbours, and to about 0.03 electron. A positive imbalance makes Vzz more positive, but uneven p orbitals, which aren't counted, often outweigh it."]}, "run_times": {"this_property": ["r²SCAN single point with electric field gradients (10 atoms, 2,888 k-points): 20 s on 16 vCPUs (AMD EPYC).", "r²SCAN single point with electric field gradients (10 atoms, 1,350 k-points): 37 s on 4 vCPUs (AMD EPYC).", "r²SCAN single point (10 atoms, 676 k-points): 34 s on 4 vCPUs (AMD EPYC).", "Together these used 10 vCPU-minutes."]}}